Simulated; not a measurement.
{"material": "amorphous Ho₀.₉Ge₀.₁O₁.₅₅ on monolayer WSe₂", "family": "amorphous insulators on monolayer channels", "design": {"channel": "WSe2", "host": "Ho", "guest": "Ge", "share": 0.1, "nitrogen": 0}, "what": "one periodic stack of amorphous Ho₀.₉Ge₀.₁O₁.₅₅ and monolayer WSe₂, with two interfaces", "formula": "Ho42W12Ge5H8O77Se24", "method": "A stack is periodic, with one perfect trigonal prismatic sheet of 12 formula units between the two faces of a film of the insulator. The film was melted and quenched alone by the learned potential PET-MAD, with every mass set to 25 u, and four hydrogens on each face, which extra anions balance (two H₂O in an oxide). Restraints kept it within 21 Å, the anions apart, and each hydrogen on an anion near its face. That potential, with D3's dispersion, laid the sheet on the film and set the stack's height. Then r²SCAN+rVV10 relaxed its atoms for up to about eight steps at Γ, and r²SCAN at one other k-point lined up the sheet and the film's middle by the potentials at their atoms. The insulator's edges are medians over 6 cells of the glass alone, which PET-MAD quenched and r²SCAN relaxed. They are from PBE0 with 1/ε∞ of exact exchange, in one snapshot of PET-MAD's zero-point and 300 K vibrations. The sheet is cut from the 2H crystal, as r²SCAN+rVV10 relaxes that. Its edges are the free sheet's in HSE06, each moved as spin–orbit coupling moves r²SCAN's. The code is our DFT code, but for the crystal, the spin–orbit shifts and the glass's ε∞, which are VASP's.", "check_against_measurements": {"summary": "This method failed its check, against 20 barriers for holes by photoemission on MoS₂ and WS₂ of one or more layers. A change of insulator was 1.31 eV off (root mean square), where 0.5 was allowed and predicting no change gives 1.28. The values were 1.0 eV off, and the worst, one each of TiO₂ and ZnO, 2.5 eV. Three changes of channel on silica were 0.95 eV off, against 0.57. Six conduction edges by internal photoemission were from 0.4 eV too low to 1.4 eV too high. These figures are from before hydrogen was tethered to the anions in the melt. The channel's gap, which the barrier for electrons subtracts, is unchecked, as are the density, the permittivity and the bonds.", "properties": {}}, "known_limit": "Where our DFT code holds a lanthanide's 4f shell in the core, it uses pslibrary's PAW files with an added f projector. That projector was set by agreement with VASP, so a repeat in VASP isn't wholly independent.", "caveats": ["The barriers rest on the dipoles of the film's faces, which the potential and the assumed amount of hydrogen set, and the standard errors leave that out. The potential feels no long-range field, and nothing keeps a film unpolarised. So a stack's barriers are for the film's middle, between faces whose own can differ by 2 eV. An insulator that is grown on a sheet may meet it quite differently, and its screening of the sheet's gap isn't included.", "A stack has a gap if r²SCAN gives it over 0.3 eV at its one k-point. The others are averaged in, and the mean is unsound if they are the majority.", "The learned potential treated Ho as Y. DFT has Ho with its 4f shell in the core, so the edges leave out any 4f levels.", "By our own rule, a cell is partly crystallised if its cations' strongest Bragg peak is over half a perfect crystal's. Glassy ones have 0.15 to 0.4 of it, and some lie between.", "The hybrid's gaps of these glasses can miss those of real films by about 2 eV either way. Silica's is 9.9 eV against a measured 8.9 (Afanas'ev and Stesmans, 2000).", "The quick quench leaves defects in some films, such as molecules of water, or silicon with under four anions."], "this_stack": {"electron_barrier_ev": 2.59, "hole_barrier_ev": 1.218, "r2scan_gap_at_one_k_point_ev": 1.908}, "mean_of_all_stacks": {"electron_barrier_ev": 2.484, "hole_barrier_ev": 1.325, "percent_with_a_gap": 100.0}, "partly_crystallised": false, "strongest_bragg_peak_of_the_cations": 0.317, "closest_pair_across_without_hydrogen": {"atoms": "Se–O", "angstrom": 2.9}, "hydrogens_on_no_anion": 0, "quench_ps": 14.7, "structure_from_learned_potential": {"lattice_angstrom": [[11.424, 0.0, 0.0], [-5.712, 9.894, 0.0], [0.0, 0.0, 24.659]], "sites_fractional": [["W", 0.1793, 0.6605, 0.0663], ["Se", 0.846, 0.3269, 0.9994], ["Se", 0.8451, 0.3258, 0.1336], ["W", 0.347, 0.9921, 0.0666], ["Se", 0.0119, 0.6594, 0.9991], ["Se", 0.0143, 0.6586, 0.1346], ["W", 0.1792, 0.159, 0.0676], ["Se", 0.8465, 0.8246, 0.9996], ["Se", 0.8454, 0.8247, 0.1353], ["W", 0.349, 0.4918, 0.0662], ["Se", 0.0105, 0.1563, 0.0001], ["Se", 0.0111, 0.1571, 0.1342], ["W", 0.5128, 0.8262, 0.0658], ["Se", 0.1798, 0.49, 0.0003], ["Se", 0.1802, 0.4922, 0.1316], ["W", 0.5133, 0.326, 0.0671], ["Se", 0.1789, 0.9924, 0.0012], ["Se", 0.1804, 0.9915, 0.1348], ["W", 0.6796, 0.6585, 0.0672], ["Se", 0.3464, 0.3241, 0.9995], ["Se", 0.3462, 0.3261, 0.1347], ["W", 0.8446, 0.9903, 0.0672], ["Se", 0.5145, 0.6592, 0.9986], ["Se", 0.5119, 0.6598, 0.1341], ["W", 0.6799, 0.1584, 0.0667], ["Se", 0.3452, 0.8255, 0.9984], ["Se", 0.3463, 0.8256, 0.133], ["W", 0.8461, 0.4938, 0.067], ["Se", 0.5143, 0.1589, 0.9998], ["Se", 0.513, 0.1581, 0.1342], ["W", 0.012, 0.8243, 0.0677], ["Se", 0.6794, 0.4924, 0.9994], ["Se", 0.6792, 0.4922, 0.1348], ["W", 0.0104, 0.3228, 0.0666], ["Se", 0.6804, 0.9926, 0.9988], ["Se", 0.6779, 0.9912, 0.1342], ["Ho", 0.5824, 0.8022, 0.8582], ["O", 0.2812, 0.9241, 0.4763], ["O", 0.4481, 0.1399, 0.687], ["O", 0.2581, 0.462, 0.7443], ["O", 0.4689, 0.918, 0.8709], ["Ho", 0.9406, 0.5115, 0.3481], ["O", 0.6785, 0.6347, 0.6003], ["O", 0.8617, 0.0311, 0.5223], ["O", 0.6685, 0.08, 0.4233], ["O", 0.8962, 0.1242, 0.7502], ["Ho", 0.0568, 0.1614, 0.4904], ["Ho", 0.3946, 0.5219, 0.5014], ["O", 0.1509, 0.9924, 0.6677], ["Ho", 0.4958, 0.0306, 0.6192], ["Ho", 0.2972, 0.7581, 0.533], ["Ho", 0.6807, 0.0064, 0.7229], ["O", 0.0662, 0.5044, 0.6644], ["O", 0.7076, 0.699, 0.3138], ["Ho", 0.9817, 0.1728, 0.3023], ["Ho", 0.572, 0.7576, 0.6118], ["Ho", 0.6042, 0.3868, 0.4144], ["O", 0.1383, 0.9056, 0.8748], ["Ho", 0.0858, 0.8486, 0.4345], ["O", 0.2729, 0.979, 0.7775], ["O", 0.7998, 0.3759, 0.4243], ["Ge", 0.817, 0.2312, 0.4104], ["O", 0.4853, 0.1774, 0.5632], ["O", 0.1486, 0.2351, 0.8795], ["Ho", 0.4366, 0.9737, 0.4102], ["O", 0.2534, 0.1907, 0.7374], ["O", 0.4303, 0.8064, 0.4612], ["Ho", 0.1517, 0.4533, 0.5931], ["O", 0.1285, 0.5675, 0.882], ["O", 0.6184, 0.4641, 0.7505], ["O", 0.0188, 0.3207, 0.2386], ["O", 0.941, 0.3414, 0.564], ["O", 0.4996, 0.8653, 0.6729], ["O", 0.7334, 0.4669, 0.3349], ["Ho", 0.4096, 0.4119, 0.7189], ["Ho", 0.6557, 0.9103, 0.4829], ["O", 0.5281, 0.6267, 0.6912], ["O", 0.0524, 0.2352, 0.6457], ["Ho", 0.2358, 0.1193, 0.8297], ["O", 0.8014, 0.2193, 0.875], ["O", 0.4019, 0.3625, 0.6335], ["Ho", 0.2653, 0.6374, 0.4064], ["Ge", 0.2888, 0.0606, 0.716], ["Ho", 0.404, 0.7022, 0.736], ["O", 0.7851, 0.4841, 0.536], ["O", 0.0549, 0.6357, 0.4193], ["Ge", 0.3718, 0.4566, 0.3438], ["Ho", 0.9254, 0.8589, 0.2862], ["Ho", 0.7635, 0.6629, 0.5183], ["O", 0.7961, 0.9392, 0.6575], ["O", 0.1625, 0.0961, 0.4333], ["O", 0.2238, 0.7201, 0.756], ["O", 0.4087, 0.8101, 0.3528], ["O", 0.8797, 0.2741, 0.3437], ["Ge", 0.7516, 0.7366, 0.383], ["O", 0.4913, 0.3916, 0.4959], ["Ho", 0.2168, 0.5076, 0.2559], ["Ho", 0.8339, 0.1162, 0.5994], ["O", 0.0782, 0.6333, 0.5576], ["Ho", 0.2654, 0.1407, 0.3563], ["O", 0.9722, 0.8015, 0.509], ["Ho", 0.2455, 0.4525, 0.8363], ["Ho", 0.3446, 0.139, 0.4983], ["O", 0.1574, 0.0605, 0.5502], ["O", 0.6736, 0.3786, 0.8455], ["Ho", 0.2097, 0.1957, 0.6167], ["O", 0.374, 0.6617, 0.83], ["Ho", 0.268, 0.8068, 0.291], ["O", 0.2049, 0.3364, 0.3228], ["O", 0.0374, 0.3528, 0.8134], ["O", 0.4224, 0.5874, 0.2956], ["Ho", 0.9712, 0.476, 0.4907], ["Ho", 0.921, 0.1287, 0.8419], ["O", 0.802, 0.9201, 0.8713], ["Ho", 0.5734, 0.3879, 0.5824], ["Ho", 0.2515, 0.786, 0.8389], ["O", 0.6817, 0.8384, 0.3973], ["O", 0.4165, 0.3911, 0.8228], ["O", 0.6019, 0.8378, 0.7756], ["O", 0.0141, 0.7099, 0.2826], ["O", 0.3708, 0.5191, 0.409], ["Ge", 0.5981, 0.4722, 0.823], ["Ho", 0.5934, 0.8218, 0.311], ["O", 0.2917, 0.8865, 0.5958], ["O", 0.9832, 0.6577, 0.8202], ["O", 0.4505, 0.1727, 0.4175], ["O", 0.886, 0.4284, 0.7494], ["O", 0.409, 0.1649, 0.8852], ["O", 0.2213, 0.6755, 0.2241], ["O", 0.5965, 0.7121, 0.5149], ["Ho", 0.0225, 0.6564, 0.7319], ["Ho", 0.7331, 0.6374, 0.6848], ["Ho", 0.6696, 0.2956, 0.7223], ["Ho", 0.9703, 0.9925, 0.7167], ["O", 0.2133, 0.3258, 0.5421], ["Ho", 0.0294, 0.3454, 0.7242], ["Ho", 0.9075, 0.4362, 0.8411], ["O", 0.9493, 0.6919, 0.6497], ["O", 0.6079, 0.9567, 0.5669], ["O", 0.7127, 0.6101, 0.4299], ["O", 0.155, 0.5781, 0.3269], ["Ho", 0.8987, 0.4931, 0.6129], ["O", 0.4479, 0.3584, 0.3497], ["O", 0.0251, 0.0152, 0.8043], ["O", 0.8875, 0.7804, 0.7443], ["O", 0.7172, 0.1724, 0.6584], ["O", 0.0916, 0.0577, 0.2987], ["O", 0.6716, 0.6374, 0.8473], ["O", 0.6245, 0.1286, 0.7747], ["O", 0.2002, 0.545, 0.4881], ["O", 0.4937, 0.9163, 0.2599], ["Ho", 0.9031, 0.8034, 0.8343], ["O", 0.9623, 0.2718, 0.4484], ["O", 0.9292, 0.8307, 0.3751], ["Ho", 0.588, 0.1362, 0.8585], ["O", 0.812, 0.9707, 0.2847], ["O", 0.2547, 0.9425, 0.3566], ["Ho", 0.0896, 0.8449, 0.5883], ["O", 0.362, 0.6267, 0.5787], ["O", 0.7064, 0.4342, 0.6536], ["H", 0.9522, 0.3111, 0.2122], ["H", 0.7007, 0.5143, 0.3127], ["H", 0.0225, 0.6722, 0.2485], ["H", 0.527, 0.9541, 0.2246], ["H", 0.1582, 0.2296, 0.9181], ["H", 0.1358, 0.5711, 0.9209], ["H", 0.4488, 0.2582, 0.8958], ["H", 0.1487, 0.9196, 0.9135]]}, "structure_after_r2scan": {"lattice_angstrom": [[11.424, 0.0, 0.0], [-5.712, 9.894, 0.0], [0.0, 0.0, 24.659]], "sites_fractional": [["W", 0.1997, 0.6542, 0.0648], ["Se", 0.867, 0.3206, 0.9966], ["Se", 0.8644, 0.3196, 0.1316], ["W", 0.3676, 0.9852, 0.0642], ["Se", 0.0322, 0.6542, 0.997], ["Se", 0.0331, 0.6524, 0.1328], ["W", 0.1996, 0.1538, 0.0653], ["Se", 0.8667, 0.8193, 0.9965], ["Se", 0.8652, 0.8186, 0.1332], ["W", 0.3679, 0.486, 0.0645], ["Se", 0.0305, 0.151, 0.9978], ["Se", 0.0313, 0.1509, 0.1327], ["W", 0.5316, 0.82, 0.0637], ["Se", 0.1998, 0.4848, 0.9978], ["Se", 0.2007, 0.4868, 0.1315], ["W", 0.5329, 0.3191, 0.0642], ["Se", 0.1997, 0.9869, 0.9986], ["Se", 0.2009, 0.9863, 0.1326], ["W", 0.6999, 0.6531, 0.0643], ["Se", 0.366, 0.319, 0.9967], ["Se", 0.3673, 0.3199, 0.1327], ["W", 0.8645, 0.9841, 0.0647], ["Se", 0.5334, 0.6532, 0.9961], ["Se", 0.5332, 0.6544, 0.1319], ["W", 0.6998, 0.1525, 0.064], ["Se", 0.3644, 0.8187, 0.9956], ["Se", 0.3657, 0.8187, 0.1324], ["W", 0.8659, 0.4872, 0.0645], ["Se", 0.5341, 0.1523, 0.9963], ["Se", 0.5334, 0.1523, 0.1319], ["W", 0.0317, 0.8189, 0.0654], ["Se", 0.6994, 0.4863, 0.9962], ["Se", 0.6989, 0.4861, 0.1322], ["W", 0.0317, 0.3182, 0.065], ["Se", 0.6998, 0.9862, 0.9958], ["Se", 0.6979, 0.9853, 0.1321], ["Ho", 0.5787, 0.803, 0.8542], ["O", 0.2761, 0.9271, 0.4794], ["O", 0.443, 0.1439, 0.6854], ["O", 0.2518, 0.4616, 0.7416], ["O", 0.4642, 0.9169, 0.8679], ["Ho", 0.9363, 0.5171, 0.3523], ["O", 0.6715, 0.6351, 0.601], ["O", 0.8556, 0.0345, 0.5231], ["O", 0.6634, 0.0836, 0.4244], ["O", 0.8898, 0.1247, 0.7488], ["Ho", 0.0522, 0.1622, 0.4924], ["Ho", 0.3895, 0.5248, 0.5044], ["O", 0.1428, 0.9982, 0.6657], ["Ho", 0.4916, 0.0334, 0.6195], ["Ho", 0.2918, 0.7601, 0.5361], ["Ho", 0.6758, 0.0085, 0.7211], ["O", 0.0591, 0.5066, 0.664], ["O", 0.6998, 0.7016, 0.3181], ["Ho", 0.9786, 0.1755, 0.3076], ["Ho", 0.5677, 0.7605, 0.6122], ["Ho", 0.5988, 0.3878, 0.4187], ["O", 0.134, 0.9047, 0.8705], ["Ho", 0.0822, 0.8529, 0.4377], ["O", 0.2626, 0.9758, 0.7735], ["O", 0.7962, 0.3796, 0.4272], ["Ge", 0.8134, 0.2351, 0.4123], ["O", 0.4847, 0.1799, 0.563], ["O", 0.1433, 0.2358, 0.8744], ["Ho", 0.4304, 0.9759, 0.414], ["O", 0.2501, 0.1939, 0.7367], ["O", 0.4234, 0.8087, 0.4645], ["Ho", 0.1437, 0.4564, 0.5921], ["O", 0.1238, 0.5673, 0.878], ["O", 0.6128, 0.4641, 0.748], ["O", 0.0255, 0.3148, 0.24], ["O", 0.9332, 0.3461, 0.5643], ["O", 0.4941, 0.867, 0.6723], ["O", 0.7301, 0.4748, 0.3405], ["Ho", 0.4057, 0.4143, 0.7175], ["Ho", 0.6488, 0.9133, 0.4855], ["O", 0.5234, 0.6278, 0.6906], ["O", 0.0449, 0.2383, 0.6446], ["Ho", 0.2287, 0.1166, 0.8263], ["O", 0.795, 0.2185, 0.8721], ["O", 0.3973, 0.3632, 0.6328], ["Ho", 0.2599, 0.6416, 0.411], ["Ge", 0.2823, 0.063, 0.7134], ["Ho", 0.4003, 0.7035, 0.7342], ["O", 0.7803, 0.4901, 0.5362], ["O", 0.0507, 0.64, 0.4223], ["Ge", 0.3658, 0.4593, 0.3487], ["Ho", 0.9203, 0.8613, 0.2948], ["Ho", 0.7593, 0.6683, 0.5208], ["O", 0.7895, 0.9448, 0.6566], ["O", 0.1573, 0.0961, 0.4359], ["O", 0.218, 0.7163, 0.7545], ["O", 0.4036, 0.8124, 0.3573], ["O", 0.8782, 0.2828, 0.3456], ["Ge", 0.7399, 0.7349, 0.3876], ["O", 0.482, 0.3913, 0.4982], ["Ho", 0.21, 0.5101, 0.2616], ["Ho", 0.8273, 0.1201, 0.5993], ["O", 0.0732, 0.6385, 0.5586], ["Ho", 0.2628, 0.143, 0.3609], ["O", 0.9675, 0.8056, 0.5111], ["Ho", 0.2403, 0.4526, 0.8312], ["Ho", 0.3393, 0.141, 0.5008], ["O", 0.1523, 0.0652, 0.5508], ["O", 0.6672, 0.3772, 0.8427], ["Ho", 0.2027, 0.2011, 0.6166], ["O", 0.3704, 0.662, 0.8271], ["Ho", 0.2629, 0.8061, 0.2963], ["O", 0.2, 0.3394, 0.327], ["O", 0.0308, 0.3532, 0.8104], ["O", 0.4148, 0.5909, 0.3004], ["Ho", 0.9651, 0.4808, 0.4924], ["Ho", 0.9171, 0.1295, 0.8385], ["O", 0.7979, 0.9211, 0.8684], ["Ho", 0.5684, 0.3889, 0.5824], ["Ho", 0.2466, 0.7835, 0.8359], ["O", 0.6714, 0.8384, 0.4014], ["O", 0.4123, 0.3935, 0.8209], ["O", 0.597, 0.8387, 0.7728], ["O", 0.0089, 0.713, 0.2879], ["O", 0.3628, 0.5234, 0.4133], ["Ge", 0.5942, 0.4738, 0.8205], ["Ho", 0.587, 0.8237, 0.316], ["O", 0.287, 0.8915, 0.5973], ["O", 0.9763, 0.656, 0.8166], ["O", 0.4437, 0.1742, 0.4205], ["O", 0.8791, 0.4271, 0.7474], ["O", 0.4024, 0.1603, 0.8822], ["O", 0.2114, 0.6752, 0.2274], ["O", 0.5911, 0.7168, 0.5178], ["Ho", 0.0184, 0.6536, 0.7301], ["Ho", 0.7272, 0.636, 0.6845], ["Ho", 0.6643, 0.2965, 0.7204], ["Ho", 0.9625, 0.9924, 0.7149], ["O", 0.2055, 0.3283, 0.5435], ["Ho", 0.0227, 0.3456, 0.722], ["Ho", 0.9013, 0.435, 0.8371], ["O", 0.9443, 0.695, 0.6494], ["O", 0.6029, 0.9603, 0.568], ["O", 0.6962, 0.6083, 0.4346], ["O", 0.1511, 0.5829, 0.3307], ["Ho", 0.894, 0.498, 0.6127], ["O", 0.4432, 0.3628, 0.3555], ["O", 0.0191, 0.0155, 0.8015], ["O", 0.8796, 0.7831, 0.7422], ["O", 0.71, 0.1741, 0.6581], ["O", 0.0848, 0.0589, 0.3068], ["O", 0.6694, 0.6396, 0.8442], ["O", 0.6174, 0.1281, 0.7722], ["O", 0.1933, 0.5473, 0.492], ["O", 0.4837, 0.9111, 0.2635], ["Ho", 0.8985, 0.8037, 0.8304], ["O", 0.9582, 0.2724, 0.45], ["O", 0.9183, 0.8279, 0.3815], ["Ho", 0.5826, 0.1346, 0.8552], ["O", 0.8083, 0.9734, 0.2911], ["O", 0.2503, 0.9438, 0.3606], ["Ho", 0.0849, 0.8481, 0.589], ["O", 0.3565, 0.6292, 0.5806], ["O", 0.7025, 0.4366, 0.6527], ["H", 0.9553, 0.3067, 0.2159], ["H", 0.6954, 0.5203, 0.3182], ["H", 0.022, 0.6772, 0.2541], ["H", 0.5109, 0.9446, 0.2272], ["H", 0.1581, 0.2331, 0.9127], ["H", 0.1348, 0.5683, 0.9167], ["H", 0.4442, 0.2564, 0.8886], ["H", 0.1507, 0.9243, 0.9087]]}, "definitions": "The barrier for holes is the channel's valence edge less the insulator's, and that for electrons is the insulator's conduction edge less the channel's. By our own rule, the glass's valence edge passes over one filled level for every 20 anions, which in oxides usually puts it 0.2 to 0.7 eV under the highest, and with nitrogen can put it further. Its conduction edge passes over up to as many empty levels that are spread over fewer than ten atoms.", "run_times": ["r²SCAN and HSE06 on the channel in our DFT code, 2 runs (3 to 12 atoms): 24 to 45 s each on 16 vCPUs (AMD EPYC, Intel Xeon).", "melt, quench and vibrations of the glass with PET-MAD, 6 runs (102 atoms): 1,863 to 2,447 s each on 4 vCPUs (AMD EPYC).", "r²SCAN relaxation of the glass in our DFT code, 6 runs (102 atoms): 233 to 535 s each on 16 vCPUs (AMD EPYC, Intel Xeon).", "levels of the glass in our DFT code, once with HSE06 and twice with dielectric-dependent PBE0, 6 runs (102 atoms): 219 to 376 s each on 16 vCPUs (AMD EPYC).", "melt and quench of the film with PET-MAD, 16 runs (132 atoms): 800 to 4,768 s each on 4 vCPUs (AMD EPYC, Intel Xeon).", "relaxation of the sheet on the film with PET-MAD and D3, 16 runs (168 atoms): 391 to 791 s each on 4 vCPUs (AMD EPYC).", "r²SCAN+rVV10 relaxation of the stack in our DFT code, 16 runs (168 atoms): 92 to 549 s each on 16 vCPUs (AMD EPYC, Intel Xeon)."]}